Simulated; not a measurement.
{"formula": "C9H5N3S", "space_group": "P-1", "property": "effective masses", "method": {"name": "r²SCAN+rVV10 without spin–orbit coupling or phonons, as the bare bands' conductivity masses, averaged over each edge's carriers at 300 K", "program": "The DFT code and BoltzTraP2 26.3.1"}, "notes": ["A carrier's mass is the harmonic mean over directions.", "The distance to the next band is the least at one k-point, among the states within 0.1 eV of the edge.", "Values are capped at 50 mₑ. A heavier mass is only rough, and the interpolation's noise can make it far too light.", "Coordinates of k are in the reciprocal axes of the conventional cell.", "The remaining notes are on the crystal's structure and ground state.", "In a crystal of molecules, the gap in r²SCAN+rVV10 was typically 35 to 45% narrower than by G₀W₀ in our tests."], "caution": "Some of these results are doubtful; see the notes after them.", "values": {"electron_mass_mₑ": 4.6, "electron_masses_by_direction_mₑ": {"at 13° from the normal to the ab plane": 2.2, "at 13° from b": 7.3, "at 20° from the normal to the bc plane": 16}, "electron_density_of_states_mass_mₑ": 5.1, "effective_density_of_conduction_states_at_300_K_per_cm3": 2.9e+20, "conduction_bottom_at": "zone-boundary point k = (−0.5, 0.5, 0.5)", "distance_to_the_next_conduction_band_eV": 0.16, "hole_mass_mₑ": 5.7, "hole_masses_by_direction_mₑ": {"at 4° from a": 2.1, "at 20° from the normal to the ab plane": 28, "at 21° from [01−1]": "over 50"}, "hole_density_of_states_mass_mₑ": 9.6, "effective_density_of_valence_states_at_300_K_per_cm3": 7.5e+20, "valence_top_at": "zone-boundary point k = (0.5, 0, −0.5)", "distance_to_the_next_valence_band_eV": 0.04}, "structure": {"cell": {"a": 6.747, "b": 7.408, "c": 8.592, "alpha": 102.68, "beta": 100.8, "gamma": 107.22}, "sites": [["C", "2i", 0.0162, 0.4976, 0.1975], ["C", "2i", 0.0321, 0.9189, 0.7072], ["C", "2i", 0.054, 0.722, 0.4565], ["C", "2i", 0.1491, 0.6385, 0.3413], ["C", "2i", 0.1645, 0.8653, 0.6115], ["C", "2i", 0.1742, 0.3444, 0.582], ["C", "2i", 0.293, 0.4907, 0.7343], ["C", "2i", 0.3865, 0.9651, 0.6924], ["C", "2i", 0.4193, 0.0899, 0.8453], ["H", "2i", 0.084, 0.4291, 0.1063], ["H", "2i", 0.3231, 0.6807, 0.3684], ["H", "2i", 0.4683, 0.5449, 0.7634], ["H", "2i", 0.4291, 0.8145, 0.0649], ["H", "2i", 0.5171, 0.9429, 0.6441], ["N", "2i", 0.1845, 0.1483, 0.3368], ["N", "2i", 0.2024, 0.5671, 0.8414], ["N", "2i", 0.2878, 0.2778, 0.4808], ["S", "2i", 0.1845, 0.089, 0.8965]], "relaxed_in": "r²SCAN+rVV10", "starting_structure": "a measured one from the Crystallography Open Database"}, "ground_state": {"method": "r²SCAN+rVV10", "program": "dft", "energy_above_hull_meV_per_atom": 299, "magnetic_order": "none"}, "notes_on_the_results": {"notes": ["Holes, whose edge lies at the zone-boundary point k = (0.5, 0, −0.5): 2.12 mₑ at 4° from a, 28.5 at 20° from the normal to the ab plane and 62 at 21° from [01−1], with a harmonic mean of 5.73. Their density-of-states mass, with all bands and valleys, is 9.64 mₑ. At the edge's own wavevector, the next band lies 0.09 eV lower. Among the states within 0.1 eV of the edge, that vertical distance falls to about 0.04 eV.", "HSE06 puts the valence top at zone-boundary point k = (0, 0.5, 0), so the holes' masses may differ from these.", "The remaining notes are on the crystal's structure and ground state.", "Its volume ends 6% smaller than in the measured structure from which it began. The calculation leaves out thermal and zero-point expansion."], "on_the_method": {"known_error": "We have no test on crystals of molecules or on bands as narrow as its electrons' and holes', whose masses depend strongly on the functional, and whose real carriers often hop as small polarons."}}, "run_times": {"this_property": ["r²SCAN+rVV10 single point with band energies, 6 runs (36 atoms, 36 k-points): from 8 s (bands at 1 k-point) to 40 s (bands at 320 k-points) on 16 vCPUs, summing to 2.1 min.", "BoltzTraP2, band interpolation and Boltzmann transport (36 atoms, 6 bands, 586 irreducible k-points): 7 s on 4 vCPUs (AMD EPYC).", "Together these used 35 vCPU-minutes."]}}